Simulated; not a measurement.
{"formula": "Ba2SmInSe5", "space_group": "Cmc2_1", "property": "relaxed structure and ground state", "method": {"name": "PBE+D3", "program": "our DFT code", "in_general": "The crystal is relaxed with density functional theory in our DFT code, a plane-wave PAW code, using PBE+D3, with spin. That is PBE, a GGA functional, with the D3(BJ) correction for dispersion forces. DFT starts from a learned potential's guess (PET-MAD or PET-OMat) where that lies near the starting structure, and from the starting structure too where the guess goes far. A few collinear magnetic orders are tried wherever a moment survives, and the relaxation keeps the starting symmetry unless such an order lowers it. All this is at 0 K, for perfectly ordered crystals, without zero-point energy, spin–orbit coupling or a Hubbard U.", "caveats": ["Sm's empty 4f level may really lie below the conduction band, and narrow the gap.", "Holding 4f in the core can leave false steps in formation energy against La and Lu, which keep it in the valence. We haven't measured them in PBE+D3. A frozen 4f shell overstates the lanthanides' contraction. In our r²SCAN tests against measured cells, insulators' volumes were typically 2% too large with Pr or Nd and 1 to 2% too small with Dy to Tm, against 0.5% too large with Y, La or Lu.", "Our PAW files hold the 4f electrons of Sm in the core, as those of a trivalent ion, so its 4f moments and levels are left out unless a method treats that shell by name."]}, "notes": ["Sm is calculated as trivalent, with its 4f electrons held in the core, so their moment and levels are left out. Its PAW file is pslibrary's, regenerated by Quantum ESPRESSO 7.5's atomic code with an added f projector that was set by agreement with VASP."], "structure": {"cell": {"a": 4.289, "b": 18.781, "c": 13.233}, "sites": [["Ba", "4a", 0, 0.1165, 0], ["Ba", "4a", 0, 0.1314, 0.3684], ["Sm", "4a", 0, 0.2113, 0.6662], ["In", "4a", 0, 0.4501, 0.2439], ["Se", "4a", 0, 0.0482, 0.6285], ["Se", "4a", 0, 0.2909, 0.0215], ["Se", "4a", 0, 0.3139, 0.3181], ["Se", "4a", 0, 0.3602, 0.6819], ["Se", "4a", 0, 0.4943, 0.9192]], "relaxed_in": "PBE+D3", "starting_structure": "a measured one from the Crystallography Open Database", "before_relaxation": {"space_group": "Cmc2_1", "cell": {"a": 4.287, "b": 18.805, "c": 13.25}, "sites": [["Ba", "4a", 0, 0.1162, 0], ["Ba", "4a", 0, 0.1312, 0.3675], ["Sm", "4a", 0, 0.2108, 0.6642], ["In", "4a", 0, 0.4486, 0.2447], ["Se", "4a", 0, 0.0481, 0.6324], ["Se", "4a", 0, 0.291, 0.0208], ["Se", "4a", 0, 0.3143, 0.3153], ["Se", "4a", 0, 0.3588, 0.6814], ["Se", "4a", 0, 0.4948, 0.9163]]}}, "values": {"volume_Å3_per_atom": 29.61, "density_g_per_cm3": 5.82, "formation_energy_eV_per_atom": -1.672, "band_gap_eV": 1.07, "least_direct_gap_eV": 1.07, "magnetic_order_without_4f_moments": "none"}, "measured": ["Measured at 153 K: a = 4.287 Å, b = 18.805 Å and c = 13.250 Å (Yin et al., Inorganic Chemistry, 2012; COD 4329520). The relaxed volume is 0.2% smaller. In the measured cell, the relaxed fractional coordinates put every atom within 0.06 Å of its measured place."], "notes_on_the_results": {"notes": ["Relaxed Ba₂SmInSe₅: space group Cmc2_1, 18 atoms in the primitive cell, 29.61 Å³ per atom, 5.82 g/cm³", "Neighbours: Ba1 and Ba2 have 8 Se at 3.25 to 3.78 Å. Sm has 6 Se at 2.80 to 3.10 Å [SmSe₆ octahedron, uneven bonds, angles 83 to 96°]. In has 4 Se (1 at 2.54, 2 at 2.63 and 1 at 2.74 Å) [InSe₄, with angles of 93, 103, 109 and 122°]. Se1 has 2 In at 2.63 Å (109° apart), 1 Sm at 3.10 Å and 2 Ba at 3.53 and 3.78 Å. Se2 has 2 Sm at 2.88 Å (96° apart) and 3 Ba at 3.29 Å. Se3 has 1 In at 2.74 Å, 2 Sm at 2.98 Å and 3 Ba (2 at 3.48 and 1 at 3.49 Å). Se4 has 1 Sm at 2.80 Å and 4 Ba (2 at 3.25 and 2 at 3.27 Å). Se5 has 1 In at 2.54 Å and 4 Ba (2 at 3.26 and 2 at 3.32 Å). The shortest Sm–In distance is 3.85 Å.", "Formation energy: −1.672 eV per atom, from bcc Ba (space group Im-3m), rhombohedral Sm (space group R-3m), fcc In (space group Fm-3m, not its usual form) and trigonal Se (space group P3_121).", "Holding 4f in the core can leave false steps in formation energy against La and Lu, which keep it in the valence. We haven't measured them in PBE+D3. A frozen 4f shell overstates the lanthanides' contraction. In our r²SCAN tests against measured cells, insulators' volumes were typically 2% too large with Pr or Nd and 1 to 2% too small with Dy to Tm, against 0.5% too large with Y, La or Lu. Sm's empty 4f level may really lie below the conduction band, and narrow the gap.", "Magnetism: no moments survive from a start with parallel spins. Sm's 4f moment is left out, since its 4f electrons are held in the core.", "Band gap (PBE+D3): 1.07 eV, direct, at Γ."]}, "run_times": {"this_calculation": ["The learned potential PET-OMat, first guess at the structure, which DFT may not use (18 atoms): 9 s on 4 vCPUs (AMD EPYC).", "Our DFT code, PBE+D3 single point, 2 runs (18 atoms): 99 s (80 k-points) and 1.7 min (20 k-points, spin-polarised) on 4 vCPUs (Intel Xeon).", "Our DFT code, PBE+D3 relaxation (18 atoms, 20 k-points, 8 steps): 4.5 min on 4 vCPUs (Intel Xeon).", "Our DFT code, PBE+D3 single point with band energies (18 atoms, 20 k-points, bands at 48 k-points): 60 s on 16 vCPUs (Intel Xeon).", "Our DFT code, PBE+D3 single point with band energies, 3 runs (18 atoms, 20 k-points): from 54 s (bands at 5 k-points) to 68 s (bands at 8 k-points) on 4 vCPUs (Intel Xeon), summing to 3.0 min.", "s-dftd3, D3 dispersion energies at several volumes (18 atoms): 1 s on 4 vCPUs (Intel Xeon).", "Together these used 60 vCPU-minutes."]}}